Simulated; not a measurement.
{"formula": "AsSeS", "space_group": "C2/m", "property": "effective masses", "method": {"name": "r²SCAN+rVV10 without spin–orbit coupling or phonons, as the bare bands' conductivity masses, averaged over each edge's carriers at 300 K", "program": "The DFT code and BoltzTraP2 26.3.1"}, "notes": ["A carrier's mass is the harmonic mean over directions.", "The distance to the next band is the least at one k-point, among the states within 0.1 eV of the edge.", "Coordinates of k are in the reciprocal axes of the conventional cell."], "caution": "Some of these results are doubtful; see the notes after them.", "values": {"electron_mass_mₑ": 0.38, "electron_masses_by_direction_mₑ": {"at 7° from a": 0.17, "at 7° from the normal to the ab plane": 0.77, "along b": 1.5}, "electron_mass_within_layers_mₑ": 0.97, "electron_density_of_states_mass_mₑ": 0.55, "effective_density_of_conduction_states_at_300_K_per_cm3": 1e+19, "conduction_bottom_at": "zone-boundary point k = (1, 0, −0.5)", "distance_to_the_next_conduction_band_eV": 1.04, "hole_mass_mₑ": 0.56, "hole_masses_by_direction_mₑ": {"along b": 0.36, "at 11° from the normal to the ab plane": 0.45, "at 11° from a": 2.8}, "hole_mass_within_layers_mₑ": 0.41, "hole_density_of_states_mass_mₑ": 2.1, "effective_density_of_valence_states_at_300_K_per_cm3": 7.6e+19, "valence_top_at": "near k = (0.94, 0.38, −0.47)", "distance_to_the_next_valence_band_eV": 0.5}, "structure": {"cell": {"a": 10.626, "b": 3.781, "c": 8.668, "beta": 128.7}, "sites": [["As", "4i", 0.2349, 0, 0.1699], ["Se", "4i", 0.4345, 0, 0.1259], ["S", "4i", 0.1203, 0, 0.5642]], "relaxed_in": "r²SCAN+rVV10", "starting_structure": "a calculated one from the Alexandria database"}, "ground_state": {"method": "r²SCAN+rVV10", "program": "dft", "energy_above_hull_meV_per_atom": 110, "magnetic_order": "none"}, "notes_on_the_results": {"notes": ["The gap of these bands, 0.34 eV, is well under HSE06's with spin–orbit coupling, 0.71, so a light band's mass is probably too light.", "The remaining notes are on the crystal's structure and ground state.", "In r²SCAN+rVV10, a gap as narrow as this crystal's is often half the real one, or less."], "on_the_method": {"known_error": "These bands' gap is far from HSE06's, which our tests don't cover, and a light band's mass can then be off by a factor of two or more."}}, "run_times": {"this_property": ["r²SCAN+rVV10 single point with band energies, 2 runs (6 atoms, 180 k-points): 11 s (bands at 1 k-point) and 15 s (bands at 112 k-points) on 4 vCPUs (AMD EPYC).", "r²SCAN+rVV10 single point with band energies, 4 runs (6 atoms, 180 k-points): from 8 s (bands at 298 k-points) to 12 s (bands at 320 k-points) on 16 vCPUs (AMD EPYC), summing to 38 s.", "BoltzTraP2, band interpolation and Boltzmann transport (6 atoms, 3 bands, 641 irreducible k-points): 7 s on 4 vCPUs (Intel Xeon).", "Together these used 12 vCPU-minutes."]}}